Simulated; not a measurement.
{"formula": "SrCr2B6", "space_group": "Immm", "property": "orbital make-up of the electronic states", "method": {"name": "r²SCAN, with Löwdin's projections of the states", "program": "our DFT code", "known_error": "In our tests on 61 crystals, our DFT code and VASP agreed within 0.05 eV on a centre and 1 point on a share nine times in ten, but another choice of orbitals often changes a share by 10 to 60% of itself, and typically moves a centre by 0.1 eV, or by 0.3 for an early metal's d and 0.7 for a metal's p."}, "notes": ["Our DFT code projects the states on free atoms' orbitals, made orthogonal by Löwdin's method, and our own script averages over energy, so counts and shares are approximate.", "A shell's centre is the mean energy of the middle 80% of its filled states, over all its element's atoms, and its marks are the means around their 10% and 90% points. Its count includes its share of the bonds, so a formally empty shell has one too.", "Energies are from the Fermi level, and states are counted down to −17 eV. A shell may have gaps between its marks, so its centre is a mean and needn't be a level. Weight in a distant band can pull a mark far out, and the centre too.", "Densities of states are of both spins, and are converged to about 5%, except beside narrow peaks and in dips. Those at the Fermi level are averaged over about 0.1 eV, so beside a steep edge they take in its tail.", "The rest of the states lies in shells that aren't named, such as most elements' outer s, or in no orbital, as between the atoms. Most metals' empty p shells aren't projected on, so their neighbours' counts and shares take in part of that weight.", "The empty d shell of Sr is projected on for the shares, and not for the counts.", "The d shell of Sr is wide enough to take in part of the neighbours' states, so its weight at the Fermi level can be too high.", "The remaining notes are on the crystal's structure and ground state.", "r²SCAN puts the magnetic metals Cr, Fe and Co too low in energy beside many of their compounds, so one that has been made can seem unstable, most of all where that element is among its competing phases.", "r²SCAN can give a metal moments that are too large, or that the real one lacks, and can choose the wrong order."], "values": {"filled_shells": {"Cr 3d": {"electrons_per_atom": 5.0, "centre_eV": -2.73, "lower_mark_eV": -6.9, "upper_mark_eV": -0.5}, "B 2p": {"electrons_per_atom": 2.6, "centre_eV": -4.55, "lower_mark_eV": -9.3, "upper_mark_eV": -1.6}}, "states_at_the_fermi_level_per_eV_per_atom": 0.34, "mean_states_per_eV_per_atom_in_ranges_from_the_fermi_level": {"−1.5 to 0 eV": 0.33, "−0.3 to 0 eV": 0.34, "0 to 0.3 eV": 0.29, "0 to 1.5 eV": 0.38}, "shares_at_the_fermi_level_percent": {"Cr 3d": 66, "B 2p": 26, "Sr 4d": 5, "the rest": 3}, "states_at_the_fermi_level_per_eV_per_atom_of_its_element": {"Sr 4d": 0.15, "Cr 3d": 1.01, "B 2p": 0.13}}, "structure": {"cell": {"a": 3.088, "b": 6.726, "c": 8.374}, "sites": [["Sr", "2a", 0, 0, 0], ["Cr", "4j", 0.5, 0, 0.3445], ["B", "4h", 0, 0.1338, 0.5], ["B", "8l", 0, 0.2316, 0.3011]], "relaxed_in": "r²SCAN", "starting_structure": "a calculated one from the Alexandria database"}, "ground_state": {"method": "r²SCAN", "program": "our DFT code", "energy_above_hull_meV_per_atom": 86, "magnetic_order": "antiferromagnetic"}, "notes_on_the_results": {"notes": ["Within 1.5 eV of the Fermi level the density of states, per eV and atom and averaged over about 0.1 eV, is highest (0.49) at +1.05 eV. Within 1.5 eV of the Fermi level it is lowest (0.20) at −1.00 eV."]}, "run_times": {"this_property": ["Our DFT code, r²SCAN single point with density of states, 2 runs (18 atoms, 7×7×7 k-mesh, 2,028-point k-mesh for the density of states, spin-polarised): 62 s to 1.9 min each on 16 vCPUs.", "Of these, the runs added for the analysis of the shells (methods run: r²SCAN) used 17 vCPU-minutes.", "Of these, the runs added for the analysis of the Fermi level (methods run: r²SCAN) used 30 vCPU-minutes.", "A calculation may also rest on runs that weren't added for it."]}}